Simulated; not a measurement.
{"formula": "GaTeS3", "space_group": "P2_1/c", "property": "electric field gradients and quadrupole couplings", "method": {"name": "r²SCAN+rVV10", "program": "dft", "known_error": "In our tests on 74 crystals, 83 quadrupole couplings of various elements lay typically 10% from the measured ones, and within 25% four times in five, though small ones can be far off."}, "notes": ["The gradients are for atoms at rest. Vzz is the tensor's principal value of largest size. A coupling is the size of eQVzz/h, for the isotope's tabulated quadrupole moment Q (Stone, IAEA, INDC(NDS)-0833, 2021). A site's number counts its element's sites in the structure's order.", "Spin–orbit coupling is left out, which can move the gradients at and beside Te. In our tests it moved some heavy elements' by next to nothing, and Bi's in Bi₂Se₃ by over half."], "caution": "Some of these results are doubtful; see the notes after them.", "structure": {"cell": {"a": 6.898, "b": 11.796, "c": 6.855, "beta": 115.7}, "sites": [["Ga", "4e", 0.0984, 0.2242, 0.4618], ["Te", "4e", 0.2452, 0.5154, 0.6811], ["S", "4e", 0.1262, 0.7401, 0.8815], ["S", "4e", 0.2479, 0.0468, 0.5145], ["S", "4e", 0.38, 0.1484, 0.0781]], "relaxed_in": "r²SCAN+rVV10", "starting_structure": "a calculated one from the Alexandria database"}, "values": {"sites": {"Ga": {"Vzz_1e21_V_per_m2": 3.16, "asymmetry": 0.53, "Vzz_axis": "at 86° to its shortest bond (to S)", "isotope": "69Ga", "quadrupole_coupling_size_MHz": 13.0, "highest_NQR_line_MHz": 6.82}, "Te": {"Vzz_1e21_V_per_m2": -32.5, "asymmetry": 0.75}, "S1": {"Vzz_1e21_V_per_m2": -8.0, "asymmetry": 0.44, "isotope": "33S", "quadrupole_coupling_size_MHz": 13.4, "highest_NQR_line_MHz": 6.92}, "S2": {"Vzz_1e21_V_per_m2": 17.2, "asymmetry": 0.72, "isotope": "33S", "quadrupole_coupling_size_MHz": 28.9, "highest_NQR_line_MHz": 15.7}, "S3": {"Vzz_1e21_V_per_m2": 17.5, "asymmetry": 0.85, "isotope": "33S", "quadrupole_coupling_size_MHz": 29.3, "highest_NQR_line_MHz": 16.3}}}, "ground_state": {"method": "r²SCAN+rVV10", "program": "dft", "energy_above_hull_meV_per_atom": 53, "magnetic_order": "none"}, "notes_on_the_results": {"notes": ["By Löwdin's projections, Ga's p orbital along the axis of Vzz holds 0.58 electrons, and the two across it 0.58 each on average. These counts move charge from anions to cations, so they compare only between sites with like neighbours, and to about 0.03 electron. In our tests an imbalance of under 0.2 electron followed the gradient poorly.", "Where the asymmetry is near 1, Vzz's sign and axis say little.", "The remaining notes are on the crystal's structure and ground state.", "In r²SCAN+rVV10, a gap as narrow as this crystal's is often half the real one, or less."]}, "run_times": {"this_property": ["r²SCAN+rVV10 single point with electric field gradients (20 atoms, 90 k-points): 16 s on 16 vCPUs (AMD EPYC).", "r²SCAN+rVV10 single point (20 atoms, 90 k-points): 27 s on 16 vCPUs (AMD EPYC).", "Together these used 11 vCPU-minutes."]}}